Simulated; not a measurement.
{"formula": "RbLuS2", "space_group": "R-3m", "property": "Seebeck coefficient against doping and temperature", "of": {"carriers": "holes"}, "method": {"name": "Boltzmann equation at a constant relaxation time, on HSE06's bands with spin–orbit coupling, as our own script fitted them to its levels and r²SCAN's", "program": "The DFT code and BoltzTraP2 26.3.1", "known_error": "In our only tests with gaps over 1 eV in r²SCAN, on three oxides and TiCoSb, whose gaps reach 2.2 eV, it fell short of all 14 measured coefficients, typically by a third."}, "notes": ["BoltzTraP2 interpolated the bands from 257 k-points that symmetry leaves distinct, and misses further points near the edges by about 1 meV.", "Each mass is that of one parabolic band with as many holes and the same conductivity or Seebeck coefficient.", "While one sign of carrier conducts, the coefficient depends on how the relaxation time changes with energy, and not on its length. The second set of values has scattering in proportion to the density of states, which in doped crystals missed measurements by more, nearly always falling short, and sometimes had the wrong sign.", "Doping only moves the Fermi level in the static crystal's bands, which is crude at 10²¹ per cm³. Phonon drag and polarons are left out, and whether the crystal can be so doped or so heated isn't calculated.", "The remaining notes are on the crystal's structure and ground state.", "The gap in r²SCAN+rVV10 is typically 20 to 30% too narrow, by our tests."], "caution": "Some of these results are doubtful; see the notes after them.", "values": {"net_doping_per_cm3": [1e+18, 1e+19, 1e+20, 1e+21], "seebeck_coefficient_microvolt_per_K": {"300 K": [479, 287, 134, 45], "600 K": [607, 411, 228, 87], "900 K": [679, 482, 290, 130]}, "seebeck_coefficient_with_scattering_by_density_of_states_microvolt_per_K": {"300 K": [398, 206, 58, 23], "600 K": [512, 316, 140, 34], "900 K": [584, 387, 199, 56]}, "seebeck_coefficient_by_axis_microvolt_per_K": {"a": {"300 K": [480, 288, 135, 45], "600 K": [608, 412, 229, 84], "900 K": [678, 481, 289, 125]}, "c": {"300 K": [461, 267, 102, 45], "600 K": [578, 382, 204, 168], "900 K": [706, 509, 327, 224]}}, "conductivity_over_relaxation_time_1e18_per_ohm_m_s": {"300 K": [0.039, 0.38, 3.2, 24], "600 K": [0.03, 0.3, 2.8, 22], "900 K": [0.025, 0.25, 2.4, 20]}, "conductivity_over_relaxation_time_by_axis_1e18_per_ohm_m_s": {"a": {"300 K": [0.055, 0.53, 4.5, 35], "600 K": [0.043, 0.43, 4.0, 31], "900 K": [0.036, 0.36, 3.5, 28]}, "c": {"300 K": [0.0065, 0.063, 0.46, 1.6], "600 K": [0.004, 0.039, 0.34, 2.3], "900 K": [0.0033, 0.033, 0.31, 3.0]}}, "fermi_level_below_the_valence_band_top_eV": {"300 K": [-0.08, -0.01, 0.07, 0.25], "600 K": [-0.23, -0.11, 0.03, 0.23], "900 K": [-0.41, -0.23, -0.04, 0.2]}, "conductivity_mass_in_electron_masses": {"300 K": [0.73, 0.75, 0.89, 1.2], "600 K": [0.94, 0.95, 1.0, 1.3], "900 K": [1.1, 1.1, 1.2, 1.4]}, "seebeck_mass_in_electron_masses": {"300 K": [0.9, 0.92, 1.1, 1.5], "600 K": [1.2, 1.2, 1.3, 1.5], "900 K": [1.4, 1.4, 1.5, 1.7]}, "highest_power_factor_over_relaxation_time_1e10_W_per_m_K2_s": {"300 K": 6.7, "600 K": 19, "900 K": 34}, "doping_at_that_power_factor_per_cm3": {"300 K": 4e+20, "600 K": 4e+20, "900 K": 9e+20}, "seebeck_coefficient_at_that_power_factor_microvolt_per_K": {"300 K": 78, "600 K": 132, "900 K": 137}, "with_a_coefficient_of_at_least_100_microvolt_per_K": {"highest_power_factor_over_relaxation_time_1e10_W_per_m_K2_s": {"300 K": 6.4}, "doping_at_that_power_factor_per_cm3": {"300 K": 2e+20}, "seebeck_coefficient_at_that_power_factor_microvolt_per_K": {"300 K": 100}}, "gap_of_these_bands_eV": 3.16}, "structure": {"cell": {"a": 3.951, "c": 22.792}, "sites": [["Rb", "3a", 0, 0, 0], ["Lu", "3b", 0, 0, 0.5], ["S", "6c", 0, 0, 0.2302]], "relaxed_in": "r²SCAN+rVV10", "starting_structure": "a measured one from the Crystallography Open Database"}, "ground_state": {"method": "r²SCAN+rVV10", "program": "dft", "energy_above_hull_meV_per_atom": 0, "magnetic_order": "none"}, "notes_on_the_results": {"notes": ["The bands are r²SCAN's, corrected by a fit to HSE06's own levels at 58 k-points. Near the edges the fit misses a point that is left out of it by about 2 meV, on average.", "The bands have a gap of 3.16 eV, against a gap of 2.57 eV in r²SCAN with spin–orbit coupling.", "Within 0.3 eV of their top, the valence bands have maxima at Γ (one valley) and at Γ (one valley, 0.11 eV lower).", "The values without an axis are for grains of all orientations side by side. It can conduct under 5% as well along c as it does at best, so the coefficient there is of little use.", "The highest power factor is sought among the dopings of 10¹⁷ to 10²¹ per cm³ that give the coefficient the carriers' own sign, and leave the Fermi level within 0.5 eV of the gap. At 300 K its coefficient is under 100 μV/K in size, so the carriers' own conduction of heat would leave a poor thermoelectric."]}, "run_times": {"this_property": ["r²SCAN single point, 2 runs (4 atoms): 5 s (100 k-points) and 6 s (400 k-points) on 4 vCPUs (AMD EPYC).", "r²SCAN single point with band energies, 2 runs (4 atoms, 100 k-points): 5 s (bands at 38 k-points) and 7 s (bands at 80 k-points) on 4 vCPUs (AMD EPYC).", "r²SCAN+SOC single point with band energies, 3 runs (4 atoms, 100 k-points): from 6 s (bands at 10 k-points) to 9 s (bands at 7 k-points) on 4 vCPUs (Intel Xeon), summing to 24 s.", "r²SCAN+SOC single point with band energies, 2 runs (4 atoms, 100 k-points): 11 s (bands at 107 k-points) and 15 s (bands at 133 k-points) on 16 vCPUs.", "Gaussian-process model of a hybrid's correction to the bands, 3 runs: 1 s each on 4 vCPUs (AMD EPYC), summing to 3 s.", "HSE06+SOC single point with band energies, 2 runs (4 atoms, 50 k-points, light settings): 33 s (bands at 28 k-points) and 39 s (bands at 20 k-points) on 16 vCPUs (AMD EPYC).", "BoltzTraP2, band interpolation and Boltzmann transport (4 atoms, 4 bands, 257 irreducible k-points): 4 s on 4 vCPUs (AMD EPYC).", "BoltzTraP2, band interpolation and search for valleys (4 atoms, 4 bands, 257 irreducible k-points): 3 s on 4 vCPUs (AMD EPYC).", "Together these used 30 vCPU-minutes."]}}